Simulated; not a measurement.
{"series": "Al(N(CH3)2)2I*, on the clean faces of conductors", "what_changes": "the face", "about": "These values are gathered from the members' own records, and the series may have further members that aren't given here. A pair of members is compared in the methods that have both. The methods disagree on it if two put it in opposite orders, each by more than any stated margin, and it's otherwise too close to tell if one is within that margin. Signs are counted likewise. A percentage is null where the mean size is within the margin. Agreement between methods doesn't show that they're right.", "quantities": [{"quantity": "the energy of Al(N(CH3)2)2I(g) → Al(N(CH3)2)2I*, in eV", "methods_and_checks": ["Plane-wave PAW DFT. rev-vdW-DF2 made the structures and vibrations, from starts that learned potentials proposed, and r²SCAN+rVV10, optB88-vdW and RPBE are single points on those structures. optB88-vdW is close kin to rev-vdW-DF2, so their agreement shows little, and RPBE has no dispersion, so it binds large fragments too weakly. A star marks what is adsorbed. Each fragment is alone in its cell on a clean face, where a film that grows is crowded and rough. Energies are electronic, with no zero-point energy unless they say so. Against 9 binding energies of H, O and small molecules on Ru, Rh and Ir, derived from measurements, the mean absolute error was 0.33 eV (29% of the mean size) in rev-vdW-DF2, 0.49 (43%) in r²SCAN+rVV10, 0.33 (29%) in optB88-vdW and 0.29 (25%) in RPBE. In rev-vdW-DF2, all of them were too strong. RPBE's error is mostly that of NH₃ and two alkanes, which it binds too weakly or not at all. In rev-vdW-DF2, 7 differences between them of over 0.2 eV (0.61 on average) were 25% off, and 100% had the right sign. So rev-vdW-DF2 missed our pass mark (0.2 eV and 25%, with differences under 50% off and 85% right in sign). Trends between faces are barely tested. No measured case had a halogen, a precursor or a large ligand, or was on Mo or a compound. In all 26 whole reactions that were checked against tabulated enthalpies (of metal halides, carbonyls and RuO₄), all four methods put the way from the gaseous precursor to the film too far uphill, by a mean 1.6 to 1.9 eV a molecule (47% to 57% of the mean size). Their spread doesn't show this error, and how it's shared among the steps is unknown."], "members": [{"member": "Al₃Sc(111)", "note": "In DFT 2 of its 5 starts didn't stay whole, and the lowest of those became Al(N(CH3)2)2* + I*, so this minimum may be a high and short-lived one, whose energy is no guide to how strongly the face binds it.", "rev-vdW-DF2": -2.2, "r²SCAN+rVV10": -2.3, "optB88-vdW": -2.3, "RPBE": -0.58}, {"member": "Al₃Ta(110)", "rev-vdW-DF2": -3.22, "r²SCAN+rVV10": -3.41, "optB88-vdW": -3.23, "RPBE": -1.57}, {"member": "D0₂₃-ZrAl₃(110)", "note": "In DFT 1 of its 5 starts didn't stay whole, and the lowest of those became Al(N(CH3)2)2* + I*, so this minimum may be a high and short-lived one, whose energy is no guide to how strongly the face binds it.", "rev-vdW-DF2": -3.1, "r²SCAN+rVV10": -3.26, "optB88-vdW": -3.11, "RPBE": -1.51}, {"member": "γ-TiAl(110)", "rev-vdW-DF2": -2.92, "r²SCAN+rVV10": -3.1, "optB88-vdW": -2.95, "RPBE": -1.4}, {"member": "η₂-CuAl(001)", "rev-vdW-DF2": -3.26, "r²SCAN+rVV10": -3.4, "optB88-vdW": -3.44, "RPBE": -1.61}, {"member": "θ-CuAl₂(001)", "rev-vdW-DF2": -2.85, "r²SCAN+rVV10": -3.1, "optB88-vdW": -2.95, "RPBE": -1.33}, {"member": "θ-CuAl₂(101)", "rev-vdW-DF2": -2.51, "r²SCAN+rVV10": -2.84, "optB88-vdW": -2.6, "RPBE": -0.89}], "agreement": {"margin": 0.05, "all methods but RPBE": {"on_each_member's_sign": {"agree": 7, "disagree": 0}, "on_each_pair's_order": {"agree": 19, "disagree": 0, "too_close_to_tell": 2}}, "all methods": {"on_each_member's_sign": {"agree": 7, "disagree": 0}, "on_each_pair's_order": {"agree": 19, "disagree": 0, "too_close_to_tell": 2}}, "r²SCAN+rVV10 against rev-vdW-DF2": {"on_each_member's_sign": {"agree": 7, "disagree": 0}, "on_each_pair's_order": {"agree": 19, "disagree": 0, "too_close_to_tell": 2}, "mean_difference": -0.193, "mean_absolute_difference_as_percent_of_the_mean_size": 6.7, "mean_absolute_difference_in_changes_between_members_as_percent_of_their_mean_size": 19.4}, "optB88-vdW against rev-vdW-DF2": {"on_each_member's_sign": {"agree": 7, "disagree": 0}, "on_each_pair's_order": {"agree": 19, "disagree": 0, "too_close_to_tell": 2}, "mean_difference": -0.0743, "mean_absolute_difference_as_percent_of_the_mean_size": 2.6, "mean_absolute_difference_in_changes_between_members_as_percent_of_their_mean_size": 15.7}, "RPBE against rev-vdW-DF2": {"on_each_member's_sign": {"agree": 7, "disagree": 0}, "on_each_pair's_order": {"agree": 20, "disagree": 0, "too_close_to_tell": 1}, "mean_difference": 1.6, "mean_absolute_difference_as_percent_of_the_mean_size": 55.7, "mean_absolute_difference_in_changes_between_members_as_percent_of_their_mean_size": 14.0}}}]}